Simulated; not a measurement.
{"step": "CF3CHCHC(CF3)O* → CF3CCHC(CF3)O* + H*", "face": "θ-CuAl₂(001)", "about": "Part of a network of reactions for the thermal atomic layer deposition of CuAl2 on itself. The slab was cut from the crystal at rev-vdW-DF2's lattice (a = 6.044, c = 4.870 Å), and is 7.1 Å thick, with its lowest 55% of atoms held and Al outermost. In rev-vdW-DF2 it had the lowest surface energy of 29 endings of 9 low-index faces that aren't polar, each in its smallest cell, at chemical potentials midway between those of the film's equilibria with its two neighbouring solids. In rev-vdW-DF2's tests of this slab with Cl, CO and an adatom, a finer k-mesh than the energies' moved an energy of adsorption by up to 0.07 eV (5.8%), a wider cell (where the site was the same) by 0.02 eV (1.8%), and more held layers by 0.10 eV (8.0%), where the percentages are of those energies' mean size. The film is taken to be this form of the crystal, though it may grow in another, or be amorphous.", "method": "Plane-wave PAW DFT in our DFT code. rev-vdW-DF2 made the structures and vibrations, from starts that learned potentials proposed, and r²SCAN+rVV10, optB88-vdW and RPBE are single points on those structures. optB88-vdW is close kin to rev-vdW-DF2, so their agreement shows little, and RPBE has no dispersion, so it binds large fragments too weakly. A star marks what is adsorbed. Each fragment is alone in its cell on a clean face, where a film that grows is crowded and rough. Energies are electronic, with no zero-point energy unless they say so. The slab is Al80Cu30, with its lowest 60 atoms held, in a cell of 1.83 nm² by 25 Å, with a dipole correction. Its k-mesh is 2×2 shifted for structures and 3×3 for energies, which are extrapolated from a Gaussian smearing of 0.2 eV. Each energy had a search for lower electronic states. rev-vdW-DF2's also tested for a magnet, and the other methods have spin only where it found one. Wavenumbers are with the slab held still, so by the reduced mass the stretch of a bond to one of its atoms is too low, by up to about half where that atom is much the lighter. Reactants and products are each at their lowest found, and apart, from runs that aren't among those timed here. Free molecules and solids were relaxed in rev-vdW-DF2 too, in cells and meshes of their own, and each method has one cutoff for them and the slab. Atoms count as bonded within 1.22 times the sum of their covalent radii plus 0.1 Å, and hollows of different stacking aren't told apart.", "search": "The learned potential PET-MAD began 18 scans and 40 guesses with the bonds half made, and refined the lowest, which it also tried at 24 other places. Another learned potential climbed from 32 copies of the lowest tops. DFT tried 3 of the lowest paths, and a lower one may exist. Moves between sites and conformers are taken to be faster than the step. One calculator jumped between all these structures, which is the likely cause of any warning on its trajectory's energy.", "known_errors": ["Against 15 barriers of small molecules on Ru, Rh, Ir and NiAl, derived from measurements (three are those of functionals that match molecular beams, one of them RPBE), the mean absolute error was 0.41 eV (46% of the mean size) in rev-vdW-DF2, 0.50 (55%) in r²SCAN+rVV10, 0.35 (39%) in optB88-vdW and 0.16 (18%) in RPBE. On average rev-vdW-DF2 put the 7 from the gas 0.56 eV (77%) too low, the 5 splittings on the surface 0.29 eV (31%) too low and the 3 recombinations 0.28 eV (22%) too high. In rev-vdW-DF2, 29 differences between them of over 0.2 eV (0.87 on average) were 58% off, and 86% had the right sign. So rev-vdW-DF2 missed our pass mark (0.2 eV and 25%, with differences under 50% off and 85% right in sign). RPBE met it. Trends between faces are barely tested. No measured case had a halogen, a precursor or a large ligand, or was on Mo or a silicide.", "A random 162 steps were searched again on PET-MAD alone, about three times as hard and from another seed. In rev-vdW-DF2 its top was over 0.1 eV lower (about 14% of a typical barrier) in 24, and that much higher in 11. Only 10 of the lower ones were converged saddles that lead to the products, and those were at most 0.5 eV lower.", "As a test of the program alone, VASP made r²SCAN+rVV10 single points on the same structures for 1099 steps of smaller fragments without spin. Its barriers differed from our DFT code's by a mean 0.004 eV (0.6% of their mean size), and by at most 0.03."], "outcome": "The top is a saddle that was converged on DFT's forces, with a negative curvature along its mode. DFT relaxations from its two sides gave the structures before and after it. Those could stop at 0.05 eV/Å, so either may be a shelf and no true minimum.", "top_above_the_reactants_eV": {"rev-vdW-DF2": 1.45, "r²SCAN+rVV10": 1.52, "optB88-vdW": 1.47, "RPBE": 1.47, "range": "0.07 eV, 5% of their mean size (0.07 eV without RPBE)"}, "top_above_the_free_molecule_eV": {"rev-vdW-DF2": -1.84, "r²SCAN+rVV10": -1.98, "optB88-vdW": -2.06, "RPBE": -0.34, "range": "1.72 eV, 111% of their mean size (0.22 eV without RPBE)", "signs": "agree"}, "reaction_energy_eV": {"rev-vdW-DF2": 0.71, "r²SCAN+rVV10": 0.77, "optB88-vdW": 0.64, "RPBE": 0.64, "range": "0.13 eV, 19% of their mean size (0.13 eV without RPBE)", "signs": "agree"}, "rates": {"about": "By transition-state theory, at kT/h over the highest in free energy of the top and the two sides, with no tunnelling, diffusion or count of equivalent paths. Where two fragments meet, a constant is per site, and is to be multiplied by both coverages. The adsorbate's atoms vibrate harmonically on a rigid slab, with imaginary modes and those under 50 cm⁻¹ raised to that, which understates the entropy of what is loosely bound.", "°C": [200, 300, 400], "forward": {"rev-vdW-DF2_zero_point_change_to_the_top_eV": -0.18, "rev-vdW-DF2_prefactor_over_the_top_at_300_°C_per_s": "2.1e+13", "log10_rate_constant_per_s": {"rev-vdW-DF2": [-0.2, 2.2, 4.0], "r²SCAN+rVV10": [-1.0, 1.6, 3.4], "optB88-vdW": [-0.5, 2.0, 3.8], "RPBE": [-0.5, 2.0, 3.8], "range": [0.8, 0.6, 0.6], "range_without_RPBE": [0.8, 0.6, 0.6]}}, "backward": {"rev-vdW-DF2_zero_point_change_to_the_top_eV": -0.05, "rev-vdW-DF2_prefactor_over_the_top_at_300_°C_per_s": "7.0e+12", "log10_rate_constant_per_s": {"rev-vdW-DF2": [5.5, 6.8, 7.7], "r²SCAN+rVV10": [5.3, 6.7, 7.6], "optB88-vdW": [4.4, 5.9, 7.0], "RPBE": [4.5, 6.0, 7.0], "range": [1.1, 0.9, 0.7], "range_without_RPBE": [1.1, 0.9, 0.7]}}, "from_the_gas": {"about": "Of an ideal gas that is trapped at every collision, and then either leaves or takes this step, on 15 sites a nm².", "collisions_per_site_and_s_at_10_Pa": [5800.0, 5300.0, 4900.0], "log10_chance_per_collision": {"rev-vdW-DF2": [0.0, 0.0, 0.0], "r²SCAN+rVV10": [0.0, 0.0, 0.0], "optB88-vdW": [0.0, 0.0, 0.0], "RPBE": [-1.3, -2.1, -2.7], "range": [1.3, 2.1, 2.7], "range_without_RPBE": [0.0, 0.0, 0.0]}}}, "in_rev-vdW-DF2": {"apart": {"CF3CHCHC(CF3)O*": "O to 1 Al; C to 1 Al (×3)", "H*": "H to 1 Al", "CF3CCHC(CF3)O*": "O to 2 Al; C to 1 Al (×2)"}, "along_the_path": {"before": {"eV_against_the_top_on_the_structures_mesh": -1.16, "parting_C5–H6_Å": 1.1, "bonded": "O to 2 Al; C to 1 Al"}, "top": {"eV_against_the_top_on_the_structures_mesh": 0.0, "parting_C5–H6_Å": 1.5, "bonded": "O to 2 Al; C to 1 Al (×2); H to 1 Al"}, "after": {"eV_against_the_top_on_the_structures_mesh": -0.65, "parting_C5–H6_Å": 2.98, "bonded": "O to 2 Al; C to 1 Al (×2); H to 1 Al"}}, "at_the_top": {"bonds_to_the_slab_Å": {"O1–Al(s)": [1.84, 1.94], "C2–Al(s)": [2.13], "C5–Al(s)": [2.03], "H6–Al(s)": [1.75]}, "own_bonds_Å": {"O1–C2": 1.49, "C2–C3": 1.47, "C3–C5": 1.39, "C5–C7": 1.5, "C7–F8": 1.36, "C7–F9": 1.36, "C7–F10": 1.37, "C2–C11": 1.52, "C11–F12": 1.37, "C11–F13": 1.36, "C11–F14": 1.36}, "bader_charge_e": -2.91, "bader_charges_e": {"O1": -1.42, "C2": -0.1, "C3": -0.05, "C5": -0.53, "C7": 1.67, "F8": -0.63, "F9": -0.63, "F10": -0.66, "C11": 1.7, "F12": -0.67, "F13": -0.64, "F14": -0.62}, "work_function_eV": {"clean": 4.06, "with_it": 4.65}, "largest_move_of_a_slab_atom_Å": 0.7, "wavenumbers_cm-1": "933i 38 40 47 54 68 87 124 142 198 228 246 291 319 331 422 434 463 479 519 544 568 582 655 663 701 732 780 841 871 937 1015 1027 1038 1077 1099 1139 1185 1210 1258 1462 3037", "structure_Å": "O1 0.00 0.00 1.20; C2 0.33 1.22 1.98; C3 -0.87 1.63 2.73; H4 -0.71 2.20 3.65; C5 -2.13 1.24 2.29; H6 -2.95 2.35 1.70; C7 -3.13 0.96 3.37; F8 -3.20 1.92 4.33; F9 -2.84 -0.21 4.01; F10 -4.41 0.80 2.89; C11 1.44 0.89 2.96; F12 2.47 0.20 2.36; F13 1.97 2.02 3.48; F14 1.05 0.11 4.00; Al(s) -1.78 0.33 0.52; Al(s) 1.18 -0.55 -0.11; Al(s) 0.78 2.53 0.36; Al(s) -3.71 2.68 0.15"}}, "notes": ["Whatever has over nine atoms other than H is in a wider cell than the rest. Each energy is taken against its own cell's clean slab.", "No barrier was sought between the gas and its adsorbed state."], "doubts": ["Some of these results are doubtful; see the notes after them."], "notes_on_the_results": {"doubts": ["CF3CCHC(CF3)O* moves an atom of the slab by 0.78 Å, so it doesn't simply lie on the face as that was cut."]}, "run_times": ["a search for a fragment's poses with the learned potential PET-MAD (124 atoms): 1,236 s on 16 vCPUs (AMD EPYC).", "a search for a step's saddles with the learned potential PET-MAD (124 atoms): 1,328 s on 16 vCPUs (AMD EPYC).", "rev-vdW-DF2 search for a saddle and its ends in our DFT code, with the learned potential PET-MAD choosing the steps (124 atoms): 1,972 s on 16 vCPUs (AMD EPYC).", "rev-vdW-DF2 relaxation of a slab in our DFT code (110 atoms): 31 s on 16 vCPUs (AMD EPYC).", "rev-vdW-DF2 single point on a slab in our DFT code, with a search for lower electronic states, 3 runs (110 to 124 atoms): 31 to 420 s each on 16 vCPUs (AMD EPYC).", "r²SCAN+rVV10 single point on a slab in our DFT code, with a search for lower electronic states, 2 runs (110 to 124 atoms): 165 to 282 s each on 16 vCPUs (AMD EPYC).", "optB88-vdW single point on a slab in our DFT code, with a search for lower electronic states, 2 runs (110 to 124 atoms): 66 to 108 s each on 16 vCPUs (AMD EPYC).", "RPBE single point on a slab in our DFT code, with a search for lower electronic states, 2 runs (110 to 124 atoms): 41 to 96 s each on 16 vCPUs (AMD EPYC).", "searches for saddles and their ends with a learned potential, and not DFT (124 atoms): 57 s on one shared H100.", "rev-vdW-DF2 force constants of an adsorbate by finite differences in our DFT code, 3 runs (124 atoms): 757 to 915 s each on 16 vCPUs (AMD EPYC)."]}